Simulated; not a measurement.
{"formula": "Sn(NH3)2F4", "space_group": "P2_1/c", "property": "band gap", "method": {"name": "HSE06, without phonons or spin–orbit coupling, but for the values that name the coupling", "program": "dft", "known_error": "In our tests on crystals of molecules or rare-gas atoms, HSE06's gap was 2 to 4.6 eV narrower than our G₀W₀'s and 3.8 narrower than one measured band gap, though 0.3 above one edge of absorption."}, "notes": ["The change that spin–orbit coupling makes to the gap is from HSE06 made self-consistent with it."], "values": {"band_gap_eV": 7.12, "gap_type": "direct", "valence_top_at": "Γ", "conduction_bottom_at": "Γ", "least_direct_gap_eV": 7.12, "band_gap_with_spin_orbit_eV": 7.12, "least_direct_gap_with_spin_orbit_eV": 7.12}, "structure": {"cell": {"a": 5.057, "b": 6.049, "c": 8.451, "beta": 114.73}, "sites": [["Sn", "2a", 0, 0, 0], ["N", "4e", 0.2699, 0.2111, 0.5653], ["H", "4e", 0.205, 0.1133, 0.4565], ["H", "4e", 0.2479, 0.1266, 0.6636], ["H", "4e", 0.4839, 0.2521, 0.1014], ["F", "4e", 0.0096, 0.5065, 0.7381], ["F", "4e", 0.3424, 0.6968, 0.5791]], "relaxed_in": "r²SCAN+rVV10", "starting_structure": "a calculated one from the Materials Project"}, "ground_state": {"method": "r²SCAN+rVV10", "program": "dft", "energy_above_hull_meV_per_atom": 0, "band_gap_eV": 5.92, "band_gap_with_spin_orbit_eV": 5.92, "magnetic_order": "none"}, "run_times": {"this_property": ["HSE06 single point with band energies (26 atoms, 24 k-points, bands at 5 k-points): 13 s on 16 vCPUs (AMD EPYC).", "HSE06 single point (26 atoms, 24 k-points): 12 s on 16 vCPUs (AMD EPYC).", "HSE06+SOC single point (26 atoms, 24 k-points): 64 s on 16 vCPUs (AMD EPYC).", "Together these used 24 vCPU-minutes."]}}